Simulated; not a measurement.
{"material": "amorphous Al₀.₇Ta₀.₃O₁.₅₄N₀.₁₇ on 4H-SiC", "family": "amorphous insulators on GaN and silicon carbide", "design": {"channel": "4H-SiC", "host": "Al", "guest": "Ta", "share": 0.3, "nitrogen": 0.1}, "what": "one periodic stack of amorphous Al₀.₇Ta₀.₃O₁.₅₄N₀.₁₇ and 4H-SiC(0001), with two interfaces", "formula": "Al28Ta12C120H24N8O72Si120", "method": "Quenched from the melt with the learned potential PET-MAD, and partly relaxed in r²SCAN with the channel's inner planes held. The barriers use this stack's line-up, HSE06 edges for the channel, and dielectric-dependent PBE0 edges for the vibrating glass. The channel is two mirrored halves, whose backs are capped with hydrogen and face each other across a gap.", "check_against_measurements": {"summary": "Barriers for holes were compared with 18 photoemission values from three groups, mostly of simple oxides on GaN. A change of insulator within one group's values was 0.63 eV off, against 1.03 eV for predicting no change, but among the metal oxides alone it was hardly better than predicting no change. Barriers for electrons failed the same check (1.6 eV off, no better than no change), and oxynitrides, the interface's own dipole and the other properties are unchecked.", "properties": {"barrier for holes": {"bar": "missed, with an error in a change of 0.63 eV, where 0.5 was allowed and predicting no change gives 1.03", "least_change_taken_as_resolved": "0.65 eV"}}, "failed": {"barrier for electrons": "an error in a change of 1.63 eV, against a bar of 0.50 and 1.60 for predicting no change"}}, "known_limit": "Against 12 measured cases on GaN and SiC, ten of this method's conduction edges were within about 0.8 eV, as often high as low. MgO's was about 3 eV too low, and that of an oxide of Al and Ti 1.5 eV too high. So a change in the barrier for electrons between insulators was no better than predicting none.", "caveats": ["By our own rule, a cell is partly crystallised if its cations' strongest Bragg peak is over half a perfect crystal's. Glassy ones have 0.15 to 0.4 of it, and some lie between.", "The hybrid's gaps of these glasses can miss those of real films by about 2 eV either way. Silica's is 9.9 eV against a measured 8.9 (Afanas'ev and Stesmans, 2000), and MgO's barriers on GaN are 2.3 eV for holes and 0.1 for electrons, against a measured 1.2 and 2.8 (Supardan and colleagues, 2019)."], "against_photoemission": "This very pair wasn't compared. In the check's Al₂O₃ on 4H-SiC, the insulator's conduction edge over the channel's valence edge is 0.82 eV below one group's measured value, and the barrier for holes is 0.71 eV above one group's measured value. Nitrogen moves the valence edge, and this design may miss by another amount.", "quench_ps": 13.8, "partly_crystallised": false, "strongest_bragg_peak_of_the_cations": 0.335, "barriers_ev": {"electrons": 0.96, "holes": 1.983}, "r2scan_gap_at_one_k_point_ev": 2.371, "largest_force_left_ev_angstrom": 0.129, "structure_from_learned_potential": {"lattice_angstrom": [[9.228, 5.328, 0.0], [-9.228, 5.328, 0.0], [0.0, 0.0, 45.269]], "sites_fractional": [["Si", 0.0002, 0.5036, 0.6048], ["Si", 0.1718, 0.8352, 0.6071], ["Si", 0.0037, 0.0042, 0.6054], ["Si", 0.1671, 0.3341, 0.6052], ["Si", 0.3323, 0.6691, 0.6064], ["Si", 0.3345, 0.1684, 0.6049], ["Si", 0.5039, 0.4997, 0.6065], ["Si", 0.6667, 0.8301, 0.6058], ["Si", 0.4992, 0.0005, 0.6037], ["Si", 0.6684, 0.3348, 0.6058], ["Si", 0.834, 0.6668, 0.6068], ["Si", 0.8346, 0.1664, 0.6035], ["C", 0.1667, 0.6686, 0.5913], ["C", 0.3335, 0.0015, 0.5915], ["C", 0.1695, 0.1691, 0.5908], ["C", 0.3361, 0.5018, 0.5929], ["C", 0.5013, 0.8342, 0.5915], ["C", 0.5012, 0.3332, 0.5917], ["C", 0.6682, 0.6661, 0.5918], ["C", 0.8341, 0.9987, 0.5913], ["C", 0.6673, 0.1679, 0.5911], ["C", 0.833, 0.5011, 0.5915], ["C", 0.0024, 0.8341, 0.5934], ["C", 0.0008, 0.3355, 0.5917], ["Si", 0.1665, 0.6673, 0.5499], ["Si", 0.3329, 1.0, 0.5497], ["Si", 0.1673, 0.1672, 0.5495], ["Si", 0.3341, 0.5004, 0.5505], ["Si", 0.5002, 0.8332, 0.5498], ["Si", 0.5001, 0.3334, 0.5499], ["Si", 0.6669, 0.6665, 0.55], ["Si", 0.8333, 0.9993, 0.5497], ["Si", 0.6666, 0.167, 0.5495], ["Si", 0.833, 0.5005, 0.5499], ["Si", 0.0003, 0.833, 0.5506], ["Si", 0.0003, 0.3339, 0.5497], ["C", 0.1667, 0.5, 0.536], ["C", 0.3333, 0.8333, 0.536], ["C", 0.1667, 1.0, 0.536], ["C", 0.3333, 0.3333, 0.536], ["C", 0.5, 0.6667, 0.536], ["C", 0.5, 0.1667, 0.536], ["C", 0.6667, 0.5, 0.536], ["C", 0.8333, 0.8333, 0.536], ["C", 0.6667, 1.0, 0.536], ["C", 0.8333, 0.3333, 0.536], ["C", 0.0, 0.6667, 0.536], ["C", 0.0, 0.1667, 0.536], ["Si", 0.1667, 0.5, 0.4941], ["Si", 0.3333, 0.8333, 0.4941], ["Si", 0.1667, 1.0, 0.4941], ["Si", 0.3333, 0.3333, 0.4941], ["Si", 0.5, 0.6667, 0.4941], ["Si", 0.5, 0.1667, 0.4941], ["Si", 0.6667, 0.5, 0.4941], ["Si", 0.8333, 0.8333, 0.4941], ["Si", 0.6667, 1.0, 0.4941], ["Si", 0.8333, 0.3333, 0.4941], ["Si", 0.0, 0.6667, 0.4941], ["Si", 0.0, 0.1667, 0.4941], ["C", 0.1667, 0.6667, 0.4802], ["C", 0.3333, 0.0, 0.4802], ["C", 0.1667, 0.1667, 0.4802], ["C", 0.3333, 0.5, 0.4802], ["C", 0.5, 0.8333, 0.4802], ["C", 0.5, 0.3333, 0.4802], ["C", 0.6667, 0.6667, 0.4802], ["C", 0.8333, 0.0, 0.4802], ["C", 0.6667, 0.1667, 0.4802], ["C", 0.8333, 0.5, 0.4802], ["C", 0.0, 0.8333, 0.4802], ["C", 0.0, 0.3333, 0.4802], ["Si", 0.1667, 0.6667, 0.4385], ["Si", 0.3333, 0.0, 0.4385], ["Si", 0.1667, 0.1667, 0.4385], ["Si", 0.3333, 0.5, 0.4385], ["Si", 0.5, 0.8333, 0.4385], ["Si", 0.5, 0.3333, 0.4385], ["Si", 0.6667, 0.6667, 0.4385], ["Si", 0.8333, 0.0, 0.4385], ["Si", 0.6667, 0.1667, 0.4385], ["Si", 0.8333, 0.5, 0.4385], ["Si", 0.0, 0.8333, 0.4385], ["Si", 0.0, 0.3333, 0.4385], ["C", 1.0, 0.5, 0.4247], ["C", 0.1667, 0.8333, 0.4247], ["C", 0.0, 0.0, 0.4247], ["C", 0.1667, 0.3333, 0.4247], ["C", 0.3333, 0.6667, 0.4247], ["C", 0.3333, 0.1667, 0.4247], ["C", 0.5, 0.5, 0.4247], ["C", 0.6667, 0.8333, 0.4247], ["C", 0.5, 1.0, 0.4247], ["C", 0.6667, 0.3333, 0.4247], ["C", 0.8333, 0.6667, 0.4247], ["C", 0.8333, 0.1667, 0.4247], ["Si", 1.0, 0.5, 0.3829], ["Si", 0.1667, 0.8333, 0.3829], ["Si", 0.0, 0.0, 0.3829], ["Si", 0.1667, 0.3333, 0.3829], ["Si", 0.3333, 0.6667, 0.3829], ["Si", 0.3333, 0.1667, 0.3829], ["Si", 0.5, 0.5, 0.3829], ["Si", 0.6667, 0.8333, 0.3829], ["Si", 0.5, 1.0, 0.3829], ["Si", 0.6667, 0.3333, 0.3829], ["Si", 0.8333, 0.6667, 0.3829], ["Si", 0.8333, 0.1667, 0.3829], ["C", 0.1667, 0.6667, 0.3689], ["C", 0.3333, 0.0, 0.3689], ["C", 0.1667, 0.1667, 0.3689], ["C", 0.3333, 0.5, 0.3689], ["C", 0.5, 0.8333, 0.3689], ["C", 0.5, 0.3333, 0.3689], ["C", 0.6667, 0.6667, 0.3689], ["C", 0.8333, 0.0, 0.3689], ["C", 0.6667, 0.1667, 0.3689], ["C", 0.8333, 0.5, 0.3689], ["C", 0.0, 0.8333, 0.3689], ["C", 0.0, 0.3333, 0.3689], ["H", 0.1667, 0.6667, 0.3453], ["H", 0.3333, 0.0, 0.3453], ["H", 0.1667, 0.1667, 0.3453], ["H", 0.3333, 0.5, 0.3453], ["H", 0.5, 0.8333, 0.3453], ["H", 0.5, 0.3333, 0.3453], ["H", 0.6667, 0.6667, 0.3453], ["H", 0.8333, 0.0, 0.3453], ["H", 0.6667, 0.1667, 0.3453], ["H", 0.8333, 0.5, 0.3453], ["H", 0.0, 0.8333, 0.3453], ["H", 0.0, 0.3333, 0.3453], ["Si", 0.9991, 0.5052, 0.9986], ["Si", 0.1651, 0.8349, 0.9997], ["Si", 0.9991, 0.0017, 0.999], ["Si", 0.1632, 0.3326, 0.9983], ["Si", 0.3319, 0.6683, 0.9987], ["Si", 0.33, 0.1685, 0.0022], ["Si", 0.4999, 0.5072, 0.0021], ["Si", 0.6669, 0.8427, 0.9993], ["Si", 0.4973, 0.0048, 0.0012], ["Si", 0.6665, 0.3397, 0.0003], ["Si", 0.83, 0.6676, 0.9997], ["Si", 0.8346, 0.167, 0.9998], ["C", 0.1669, 0.6687, 0.0135], ["C", 0.3313, 0.0016, 0.0144], ["C", 0.1641, 0.1683, 0.0142], ["C", 0.3297, 0.5004, 0.0133], ["C", 0.4978, 0.8372, 0.0137], ["C", 0.4992, 0.3375, 0.0142], ["C", 0.6675, 0.6739, 0.0139], ["C", 0.8336, 0.0026, 0.0143], ["C", 0.6674, 0.1708, 0.0129], ["C", 0.832, 0.5029, 0.0142], ["C", 0.9974, 0.8341, 0.0132], ["C", 0.9985, 0.3365, 0.0127], ["Si", 0.1668, 0.6668, 0.0551], ["Si", 0.3326, 0.9994, 0.056], ["Si", 0.1657, 0.167, 0.0556], ["Si", 0.3319, 0.4997, 0.0553], ["Si", 0.4994, 0.8339, 0.0554], ["Si", 0.5, 0.3343, 0.056], ["Si", 0.6675, 0.6686, 0.0556], ["Si", 0.8335, 0.0002, 0.0556], ["Si", 0.6674, 0.1675, 0.0555], ["Si", 0.8334, 0.5006, 0.0556], ["Si", 0.9992, 0.8333, 0.0552], ["Si", 0.9999, 0.334, 0.0549], ["C", 0.1667, 0.5, 0.0694], ["C", 0.3333, 0.8333, 0.0694], ["C", 0.1667, 1.0, 0.0694], ["C", 0.3333, 0.3333, 0.0694], ["C", 0.5, 0.6667, 0.0694], ["C", 0.5, 0.1667, 0.0694], ["C", 0.6667, 0.5, 0.0694], ["C", 0.8333, 0.8333, 0.0694], ["C", 0.6667, 1.0, 0.0694], ["C", 0.8333, 0.3333, 0.0694], ["C", 0.0, 0.6667, 0.0694], ["C", 0.0, 0.1667, 0.0694], ["Si", 0.1667, 0.5, 0.1112], ["Si", 0.3333, 0.8333, 0.1112], ["Si", 0.1667, 1.0, 0.1112], ["Si", 0.3333, 0.3333, 0.1112], ["Si", 0.5, 0.6667, 0.1112], ["Si", 0.5, 0.1667, 0.1112], ["Si", 0.6667, 0.5, 0.1112], ["Si", 0.8333, 0.8333, 0.1112], ["Si", 0.6667, 1.0, 0.1112], ["Si", 0.8333, 0.3333, 0.1112], ["Si", 0.0, 0.6667, 0.1112], ["Si", 0.0, 0.1667, 0.1112], ["C", 0.1667, 0.6667, 0.1252], ["C", 0.3333, 0.0, 0.1252], ["C", 0.1667, 0.1667, 0.1252], ["C", 0.3333, 0.5, 0.1252], ["C", 0.5, 0.8333, 0.1252], ["C", 0.5, 0.3333, 0.1252], ["C", 0.6667, 0.6667, 0.1252], ["C", 0.8333, 0.0, 0.1252], ["C", 0.6667, 0.1667, 0.1252], ["C", 0.8333, 0.5, 0.1252], ["C", 0.0, 0.8333, 0.1252], ["C", 0.0, 0.3333, 0.1252], ["Si", 0.1667, 0.6667, 0.1669], ["Si", 0.3333, 0.0, 0.1669], ["Si", 0.1667, 0.1667, 0.1669], ["Si", 0.3333, 0.5, 0.1669], ["Si", 0.5, 0.8333, 0.1669], ["Si", 0.5, 0.3333, 0.1669], ["Si", 0.6667, 0.6667, 0.1669], ["Si", 0.8333, 0.0, 0.1669], ["Si", 0.6667, 0.1667, 0.1669], ["Si", 0.8333, 0.5, 0.1669], ["Si", 0.0, 0.8333, 0.1669], ["Si", 0.0, 0.3333, 0.1669], ["C", 1.0, 0.5, 0.1806], ["C", 0.1667, 0.8333, 0.1806], ["C", 0.0, 0.0, 0.1806], ["C", 0.1667, 0.3333, 0.1806], ["C", 0.3333, 0.6667, 0.1806], ["C", 0.3333, 0.1667, 0.1806], ["C", 0.5, 0.5, 0.1806], ["C", 0.6667, 0.8333, 0.1806], ["C", 0.5, 1.0, 0.1806], ["C", 0.6667, 0.3333, 0.1806], ["C", 0.8333, 0.6667, 0.1806], ["C", 0.8333, 0.1667, 0.1806], ["Si", 1.0, 0.5, 0.2225], ["Si", 0.1667, 0.8333, 0.2225], ["Si", 0.0, 0.0, 0.2225], ["Si", 0.1667, 0.3333, 0.2225], ["Si", 0.3333, 0.6667, 0.2225], ["Si", 0.3333, 0.1667, 0.2225], ["Si", 0.5, 0.5, 0.2225], ["Si", 0.6667, 0.8333, 0.2225], ["Si", 0.5, 1.0, 0.2225], ["Si", 0.6667, 0.3333, 0.2225], ["Si", 0.8333, 0.6667, 0.2225], ["Si", 0.8333, 0.1667, 0.2225], ["C", 0.1667, 0.6667, 0.2364], ["C", 0.3333, 0.0, 0.2364], ["C", 0.1667, 0.1667, 0.2364], ["C", 0.3333, 0.5, 0.2364], ["C", 0.5, 0.8333, 0.2364], ["C", 0.5, 0.3333, 0.2364], ["C", 0.6667, 0.6667, 0.2364], ["C", 0.8333, 0.0, 0.2364], ["C", 0.6667, 0.1667, 0.2364], ["C", 0.8333, 0.5, 0.2364], ["C", 0.0, 0.8333, 0.2364], ["C", 0.0, 0.3333, 0.2364], ["H", 0.1667, 0.6667, 0.26], ["H", 0.3333, 0.0, 0.26], ["H", 0.1667, 0.1667, 0.26], ["H", 0.3333, 0.5, 0.26], ["H", 0.5, 0.8333, 0.26], ["H", 0.5, 0.3333, 0.26], ["H", 0.6667, 0.6667, 0.26], ["H", 0.8333, 0.0, 0.26], ["H", 0.6667, 0.1667, 0.26], ["H", 0.8333, 0.5, 0.26], ["H", 0.0, 0.8333, 0.26], ["H", 0.0, 0.3333, 0.26], ["Ta", 0.8536, 0.493, 0.672], ["Al", 0.9334, 0.6292, 0.8145], ["Al", 0.8153, 0.4138, 0.7619], ["O", 0.3313, 0.1596, 0.9663], ["O", 0.9986, 0.0124, 0.9633], ["Al", 0.6336, 0.0791, 0.765], ["Ta", 0.5095, 0.7752, 0.8176], ["O", 0.7612, 0.1764, 0.914], ["Al", 0.0385, 0.9362, 0.7764], ["O", 0.0359, 0.4711, 0.8834], ["O", 0.5393, 0.6165, 0.695], ["O", 0.3045, 0.4512, 0.7401], ["O", 0.808, 0.1023, 0.7481], ["O", 0.6783, 0.4821, 0.6856], ["Ta", 0.1625, 0.5509, 0.7774], ["O", 0.9957, 0.5252, 0.9633], ["O", 0.0137, 0.1214, 0.6987], ["N", 0.6644, 0.8242, 0.6446], ["O", 0.1619, 0.0078, 0.6854], ["O", 0.3352, 0.3367, 0.6854], ["O", 0.7671, 0.1754, 0.798], ["Ta", 0.6382, 0.0068, 0.9381], ["O", 0.59, 0.9111, 0.7832], ["O", 0.6837, 0.7822, 0.8133], ["O", 0.8198, 0.1516, 0.6401], ["O", 0.3201, 0.8588, 0.6919], ["O", 0.3392, 0.1707, 0.6424], ["O", 0.5187, 0.5327, 0.9657], ["O", 0.0967, 0.34, 0.7984], ["O", 0.8234, 0.6567, 0.6433], ["O", 0.9284, 0.6465, 0.8533], ["Al", 0.3734, 0.8281, 0.7275], ["Al", 0.3494, 0.5063, 0.7011], ["O", 0.9917, 0.5126, 0.641], ["Ta", 0.3953, 0.3812, 0.7646], ["N", 0.676, 0.252, 0.7435], ["Al", 0.0431, 0.7113, 0.7292], ["Al", 0.492, 0.1681, 0.7278], ["O", 0.785, 0.4919, 0.7941], ["Al", 0.9626, 0.0309, 0.8726], ["O", 0.7443, 0.7768, 0.7535], ["Al", 0.7542, 0.8985, 0.7804], ["O", 0.0172, 0.7055, 0.9098], ["O", 0.8577, 0.3472, 0.6927], ["Al", 0.0665, 0.6527, 0.8784], ["N", 0.4407, 0.7, 0.8604], ["Al", 0.215, 0.689, 0.6704], ["O", 0.6277, 0.5723, 0.8577], ["O", 0.5065, 0.7852, 0.7298], ["O", 0.5022, 0.5689, 0.9153], ["Al", 0.3158, 0.0001, 0.67], ["O", 0.3457, 0.6653, 0.963], ["O", 0.1993, 0.8461, 0.6431], ["Al", 0.7741, 0.6341, 0.7694], ["Al", 0.0048, 0.1597, 0.9449], ["Al", 0.9872, 0.9391, 0.7045], ["N", 0.3496, 0.5925, 0.7998], ["Al", 0.934, 0.211, 0.7787], ["O", 0.6696, 0.3401, 0.6422], ["Al", 0.5063, 0.3356, 0.6672], ["O", 0.6582, 0.3535, 0.9638], ["O", 0.9214, 0.7644, 0.7928], ["N", 0.0893, 0.614, 0.8048], ["O", 0.9403, 0.0349, 0.7839], ["O", 0.8346, 0.1475, 0.963], ["Al", 0.255, 0.4131, 0.8197], ["Al", 0.4971, 0.6914, 0.943], ["Al", 0.8067, 0.6775, 0.8753], ["O", 0.1562, 0.3179, 0.6411], ["O", 0.5288, 0.8318, 0.9138], ["Al", 0.2643, 0.1294, 0.8226], ["O", 0.0398, 0.8791, 0.7372], ["Ta", 0.6632, 0.9941, 0.6584], ["O", 0.2311, 0.0415, 0.9076], ["O", 0.4653, 0.1671, 0.6888], ["O", 0.5257, 0.4956, 0.6425], ["Ta", 0.4595, 0.5442, 0.8739], ["O", 0.2331, 0.5678, 0.6933], ["N", 0.5516, 0.9622, 0.841], ["O", 0.3305, 0.3084, 0.8051], ["O", 0.3755, 0.1151, 0.8484], ["O", 0.9703, 0.3882, 0.7594], ["N", 0.651, 0.8562, 0.9616], ["O", 0.5022, 0.0282, 0.9636], ["O", 0.688, 0.0434, 0.6971], ["Ta", 0.899, 0.2738, 0.8841], ["O", 0.7476, 0.5556, 0.9064], ["Ta", 0.3899, 0.1157, 0.9305], ["O", 0.8711, 0.5837, 0.7429], ["Al", 0.2315, 0.9916, 0.8697], ["O", 0.4914, 0.3066, 0.9172], ["O", 0.8036, 0.8094, 0.6955], ["Al", 0.6455, 0.7572, 0.7203], ["O", 0.4866, 0.031, 0.9087], ["O", 0.7656, 0.277, 0.8585], ["O", 0.1563, 0.8319, 0.964], ["O", 0.9947, 0.1584, 0.905], ["O", 0.8255, 0.6508, 0.9626], ["Al", 0.676, 0.6609, 0.6664], ["Al", 0.725, 0.1294, 0.835], ["O", 0.8837, 0.1281, 0.8539], ["Ta", 0.6302, 0.4814, 0.9377], ["O", 0.322, 0.6784, 0.6412], ["Al", 0.7897, 0.2052, 0.7186], ["O", 0.0232, 0.6567, 0.6909], ["O", 0.2029, 0.023, 0.7921], ["O", 0.3835, 0.2305, 0.744], ["O", 0.5855, 0.5106, 0.764], ["O", 0.2874, 0.395, 0.8569], ["O", 0.8481, 0.853, 0.8806], ["O", 0.4555, 0.0016, 0.7449], ["N", 0.2435, 0.8194, 0.87], ["O", 0.5032, 0.0047, 0.6411], ["Al", 0.0067, 0.6816, 0.9466], ["O", 0.1443, 0.3128, 0.9626], ["Ta", 0.4406, 0.8762, 0.8762], ["Ta", 0.1533, 0.1793, 0.669], ["O", 0.1127, 0.047, 0.8523], ["O", 0.0215, 0.0291, 0.6407], ["O", 0.196, 0.7051, 0.7455]]}, "structure_after_r2scan": {"lattice_angstrom": [[9.228, 5.328, 0.0], [-9.228, 5.328, 0.0], [0.0, 0.0, 45.269]], "sites_fractional": [["Si", 0.9992, 0.5008, 0.6046], ["Si", 0.1714, 0.833, 0.607], ["Si", 0.0037, 0.0023, 0.6054], ["Si", 0.1668, 0.3318, 0.6054], ["Si", 0.3313, 0.6664, 0.6063], ["Si", 0.3344, 0.1665, 0.6047], ["Si", 0.5036, 0.4977, 0.6063], ["Si", 0.6663, 0.8281, 0.6057], ["Si", 0.4984, 0.9988, 0.6036], ["Si", 0.6683, 0.3328, 0.6056], ["Si", 0.8341, 0.6647, 0.6066], ["Si", 0.8332, 0.1636, 0.6035], ["C", 0.166, 0.6661, 0.5913], ["C", 0.3331, 0.9999, 0.5914], ["C", 0.1692, 0.1673, 0.5908], ["C", 0.3356, 0.4998, 0.593], ["C", 0.5005, 0.8323, 0.5916], ["C", 0.501, 0.3315, 0.5916], ["C", 0.668, 0.6644, 0.5918], ["C", 0.8342, 0.9971, 0.5913], ["C", 0.6668, 0.1661, 0.5911], ["C", 0.8328, 0.4993, 0.5914], ["C", 0.0022, 0.8325, 0.5934], ["C", 0.0002, 0.333, 0.5919], ["Si", 0.1663, 0.6668, 0.5499], ["Si", 0.3328, 0.9997, 0.5496], ["Si", 0.1674, 0.1669, 0.5496], ["Si", 0.334, 0.5, 0.5505], ["Si", 0.5001, 0.8329, 0.5499], ["Si", 0.5, 0.3331, 0.5499], ["Si", 0.6669, 0.6663, 0.55], ["Si", 0.8333, 0.9989, 0.5497], ["Si", 0.6665, 0.1668, 0.5495], ["Si", 0.833, 0.5001, 0.5498], ["Si", 0.0003, 0.8327, 0.5506], ["Si", 0.0002, 0.3334, 0.5498], ["C", 0.1667, 0.5, 0.536], ["C", 0.3333, 0.8333, 0.536], ["C", 0.1667, 1.0, 0.536], ["C", 0.3333, 0.3333, 0.536], ["C", 0.5, 0.6667, 0.536], ["C", 0.5, 0.1667, 0.536], ["C", 0.6667, 0.5, 0.536], ["C", 0.8333, 0.8333, 0.536], ["C", 0.6667, 1.0, 0.536], ["C", 0.8333, 0.3333, 0.536], ["C", 0.0, 0.6667, 0.536], ["C", 0.0, 0.1667, 0.536], ["Si", 0.1667, 0.5, 0.4941], ["Si", 0.3333, 0.8333, 0.4941], ["Si", 0.1667, 1.0, 0.4941], ["Si", 0.3333, 0.3333, 0.4941], ["Si", 0.5, 0.6667, 0.4941], ["Si", 0.5, 0.1667, 0.4941], ["Si", 0.6667, 0.5, 0.4941], ["Si", 0.8333, 0.8333, 0.4941], ["Si", 0.6667, 1.0, 0.4941], ["Si", 0.8333, 0.3333, 0.4941], ["Si", 0.0, 0.6667, 0.4941], ["Si", 0.0, 0.1667, 0.4941], ["C", 0.1667, 0.6667, 0.4802], ["C", 0.3333, 0.0, 0.4802], ["C", 0.1667, 0.1667, 0.4802], ["C", 0.3333, 0.5, 0.4802], ["C", 0.5, 0.8333, 0.4802], ["C", 0.5, 0.3333, 0.4802], ["C", 0.6667, 0.6667, 0.4802], ["C", 0.8333, 0.0, 0.4802], ["C", 0.6667, 0.1667, 0.4802], ["C", 0.8333, 0.5, 0.4802], ["C", 0.0, 0.8333, 0.4802], ["C", 0.0, 0.3333, 0.4802], ["Si", 0.1667, 0.6667, 0.4385], ["Si", 0.3333, 0.0, 0.4385], ["Si", 0.1667, 0.1667, 0.4385], ["Si", 0.3333, 0.5, 0.4385], ["Si", 0.5, 0.8333, 0.4385], ["Si", 0.5, 0.3333, 0.4385], ["Si", 0.6667, 0.6667, 0.4385], ["Si", 0.8333, 0.0, 0.4385], ["Si", 0.6667, 0.1667, 0.4385], ["Si", 0.8333, 0.5, 0.4385], ["Si", 0.0, 0.8333, 0.4385], ["Si", 0.0, 0.3333, 0.4385], ["C", 1.0, 0.5, 0.4247], ["C", 0.1667, 0.8333, 0.4247], ["C", 0.0, 0.0, 0.4247], ["C", 0.1667, 0.3333, 0.4247], ["C", 0.3333, 0.6667, 0.4247], ["C", 0.3333, 0.1667, 0.4247], ["C", 0.5, 0.5, 0.4247], ["C", 0.6667, 0.8333, 0.4247], ["C", 0.5, 1.0, 0.4247], ["C", 0.6667, 0.3333, 0.4247], ["C", 0.8333, 0.6667, 0.4247], ["C", 0.8333, 0.1667, 0.4247], ["Si", 1.0, 0.5, 0.3829], ["Si", 0.1667, 0.8333, 0.3829], ["Si", 0.0, 0.0, 0.3829], ["Si", 0.1667, 0.3333, 0.3829], ["Si", 0.3333, 0.6667, 0.3829], ["Si", 0.3333, 0.1667, 0.3829], ["Si", 0.5, 0.5, 0.3829], ["Si", 0.6667, 0.8333, 0.3829], ["Si", 0.5, 1.0, 0.3829], ["Si", 0.6667, 0.3333, 0.3829], ["Si", 0.8333, 0.6667, 0.3829], ["Si", 0.8333, 0.1667, 0.3829], ["C", 0.1667, 0.6667, 0.3689], ["C", 0.3333, 0.0, 0.3689], ["C", 0.1667, 0.1667, 0.3689], ["C", 0.3333, 0.5, 0.3689], ["C", 0.5, 0.8333, 0.3689], ["C", 0.5, 0.3333, 0.3689], ["C", 0.6667, 0.6667, 0.3689], ["C", 0.8333, 0.0, 0.3689], ["C", 0.6667, 0.1667, 0.3689], ["C", 0.8333, 0.5, 0.3689], ["C", 0.0, 0.8333, 0.3689], ["C", 0.0, 0.3333, 0.3689], ["H", 0.1667, 0.6667, 0.3453], ["H", 0.3333, 0.0, 0.3453], ["H", 0.1667, 0.1667, 0.3453], ["H", 0.3333, 0.5, 0.3453], ["H", 0.5, 0.8333, 0.3453], ["H", 0.5, 0.3333, 0.3453], ["H", 0.6667, 0.6667, 0.3453], ["H", 0.8333, 0.0, 0.3453], ["H", 0.6667, 0.1667, 0.3453], ["H", 0.8333, 0.5, 0.3453], ["H", 0.0, 0.8333, 0.3453], ["H", 0.0, 0.3333, 0.3453], ["Si", 0.9992, 0.5033, 0.9983], ["Si", 0.1644, 0.8319, 0.9991], ["Si", 0.9994, 0.9994, 0.9993], ["Si", 0.1634, 0.3306, 0.9985], ["Si", 0.3324, 0.6657, 0.9986], ["Si", 0.33, 0.1656, 0.0018], ["Si", 0.4996, 0.5039, 0.0024], ["Si", 0.6678, 0.8398, 0.9996], ["Si", 0.4977, 0.0016, 0.0015], ["Si", 0.6665, 0.3357, 0.0008], ["Si", 0.8299, 0.6646, 0.9998], ["Si", 0.8349, 0.1646, 0.0001], ["C", 0.1673, 0.6669, 0.0132], ["C", 0.331, 0.9987, 0.0141], ["C", 0.165, 0.1663, 0.0141], ["C", 0.3299, 0.4982, 0.0134], ["C", 0.4981, 0.8347, 0.0137], ["C", 0.4989, 0.3345, 0.0141], ["C", 0.6676, 0.6711, 0.0139], ["C", 0.8344, 0.0006, 0.0145], ["C", 0.6676, 0.1679, 0.0131], ["C", 0.8321, 0.5002, 0.0141], ["C", 0.9975, 0.8318, 0.013], ["C", 0.9987, 0.3351, 0.0125], ["Si", 0.167, 0.6666, 0.055], ["Si", 0.3323, 0.9987, 0.0558], ["Si", 0.166, 0.1666, 0.0555], ["Si", 0.3318, 0.4992, 0.0553], ["Si", 0.4992, 0.8333, 0.0554], ["Si", 0.4997, 0.3337, 0.0559], ["Si", 0.6677, 0.6683, 0.0557], ["Si", 0.8336, 0.9998, 0.0557], ["Si", 0.6675, 0.1671, 0.0555], ["Si", 0.8335, 0.5002, 0.0555], ["Si", 0.9992, 0.8328, 0.0551], ["Si", 0.9998, 0.3339, 0.0549], ["C", 0.1667, 0.5, 0.0694], ["C", 0.3333, 0.8333, 0.0694], ["C", 0.1667, 1.0, 0.0694], ["C", 0.3333, 0.3333, 0.0694], ["C", 0.5, 0.6667, 0.0694], ["C", 0.5, 0.1667, 0.0694], ["C", 0.6667, 0.5, 0.0694], ["C", 0.8333, 0.8333, 0.0694], ["C", 0.6667, 1.0, 0.0694], ["C", 0.8333, 0.3333, 0.0694], ["C", 0.0, 0.6667, 0.0694], ["C", 0.0, 0.1667, 0.0694], ["Si", 0.1667, 0.5, 0.1112], ["Si", 0.3333, 0.8333, 0.1112], ["Si", 0.1667, 1.0, 0.1112], ["Si", 0.3333, 0.3333, 0.1112], ["Si", 0.5, 0.6667, 0.1112], ["Si", 0.5, 0.1667, 0.1112], ["Si", 0.6667, 0.5, 0.1112], ["Si", 0.8333, 0.8333, 0.1112], ["Si", 0.6667, 1.0, 0.1112], ["Si", 0.8333, 0.3333, 0.1112], ["Si", 0.0, 0.6667, 0.1112], ["Si", 0.0, 0.1667, 0.1112], ["C", 0.1667, 0.6667, 0.1252], ["C", 0.3333, 0.0, 0.1252], ["C", 0.1667, 0.1667, 0.1252], ["C", 0.3333, 0.5, 0.1252], ["C", 0.5, 0.8333, 0.1252], ["C", 0.5, 0.3333, 0.1252], ["C", 0.6667, 0.6667, 0.1252], ["C", 0.8333, 0.0, 0.1252], ["C", 0.6667, 0.1667, 0.1252], ["C", 0.8333, 0.5, 0.1252], ["C", 0.0, 0.8333, 0.1252], ["C", 0.0, 0.3333, 0.1252], ["Si", 0.1667, 0.6667, 0.1669], ["Si", 0.3333, 0.0, 0.1669], ["Si", 0.1667, 0.1667, 0.1669], ["Si", 0.3333, 0.5, 0.1669], ["Si", 0.5, 0.8333, 0.1669], ["Si", 0.5, 0.3333, 0.1669], ["Si", 0.6667, 0.6667, 0.1669], ["Si", 0.8333, 0.0, 0.1669], ["Si", 0.6667, 0.1667, 0.1669], ["Si", 0.8333, 0.5, 0.1669], ["Si", 0.0, 0.8333, 0.1669], ["Si", 0.0, 0.3333, 0.1669], ["C", 1.0, 0.5, 0.1806], ["C", 0.1667, 0.8333, 0.1806], ["C", 0.0, 0.0, 0.1806], ["C", 0.1667, 0.3333, 0.1806], ["C", 0.3333, 0.6667, 0.1806], ["C", 0.3333, 0.1667, 0.1806], ["C", 0.5, 0.5, 0.1806], ["C", 0.6667, 0.8333, 0.1806], ["C", 0.5, 1.0, 0.1806], ["C", 0.6667, 0.3333, 0.1806], ["C", 0.8333, 0.6667, 0.1806], ["C", 0.8333, 0.1667, 0.1806], ["Si", 1.0, 0.5, 0.2225], ["Si", 0.1667, 0.8333, 0.2225], ["Si", 0.0, 0.0, 0.2225], ["Si", 0.1667, 0.3333, 0.2225], ["Si", 0.3333, 0.6667, 0.2225], ["Si", 0.3333, 0.1667, 0.2225], ["Si", 0.5, 0.5, 0.2225], ["Si", 0.6667, 0.8333, 0.2225], ["Si", 0.5, 1.0, 0.2225], ["Si", 0.6667, 0.3333, 0.2225], ["Si", 0.8333, 0.6667, 0.2225], ["Si", 0.8333, 0.1667, 0.2225], ["C", 0.1667, 0.6667, 0.2364], ["C", 0.3333, 0.0, 0.2364], ["C", 0.1667, 0.1667, 0.2364], ["C", 0.3333, 0.5, 0.2364], ["C", 0.5, 0.8333, 0.2364], ["C", 0.5, 0.3333, 0.2364], ["C", 0.6667, 0.6667, 0.2364], ["C", 0.8333, 0.0, 0.2364], ["C", 0.6667, 0.1667, 0.2364], ["C", 0.8333, 0.5, 0.2364], ["C", 0.0, 0.8333, 0.2364], ["C", 0.0, 0.3333, 0.2364], ["H", 0.1667, 0.6667, 0.26], ["H", 0.3333, 0.0, 0.26], ["H", 0.1667, 0.1667, 0.26], ["H", 0.3333, 0.5, 0.26], ["H", 0.5, 0.8333, 0.26], ["H", 0.5, 0.3333, 0.26], ["H", 0.6667, 0.6667, 0.26], ["H", 0.8333, 0.0, 0.26], ["H", 0.6667, 0.1667, 0.26], ["H", 0.8333, 0.5, 0.26], ["H", 0.0, 0.8333, 0.26], ["H", 0.0, 0.3333, 0.26], ["Ta", 0.8543, 0.487, 0.6723], ["Al", 0.9412, 0.6234, 0.8146], ["Al", 0.8233, 0.4095, 0.7623], ["O", 0.3307, 0.1548, 0.9658], ["O", 0.9985, 0.0082, 0.9635], ["Al", 0.6337, 0.0758, 0.7657], ["Ta", 0.5207, 0.7732, 0.8171], ["O", 0.769, 0.165, 0.9132], ["Al", 0.0442, 0.9301, 0.7762], ["O", 0.0502, 0.4671, 0.8848], ["O", 0.5424, 0.6114, 0.6946], ["O", 0.3094, 0.4468, 0.7398], ["O", 0.8048, 0.087, 0.7492], ["O", 0.6794, 0.4749, 0.6858], ["Ta", 0.1709, 0.5445, 0.7772], ["O", 0.9954, 0.5235, 0.9628], ["O", 0.0174, 0.1144, 0.6992], ["N", 0.6639, 0.822, 0.6445], ["O", 0.1659, 0.0032, 0.685], ["O", 0.3389, 0.3327, 0.6851], ["O", 0.7769, 0.1684, 0.7986], ["Ta", 0.6416, 0.0014, 0.9382], ["O", 0.5875, 0.907, 0.7829], ["O", 0.6941, 0.7847, 0.8108], ["O", 0.8128, 0.1445, 0.64], ["O", 0.3251, 0.8536, 0.6915], ["O", 0.3397, 0.1677, 0.6422], ["O", 0.5174, 0.5272, 0.9658], ["O", 0.1067, 0.3351, 0.7988], ["O", 0.8231, 0.6522, 0.6433], ["O", 0.9422, 0.6403, 0.8535], ["Al", 0.3793, 0.8245, 0.7272], ["Al", 0.3524, 0.5008, 0.7008], ["O", 0.9893, 0.5064, 0.6409], ["Ta", 0.4024, 0.3799, 0.7647], ["N", 0.6825, 0.2475, 0.7438], ["Al", 0.0489, 0.7052, 0.7292], ["Al", 0.498, 0.1655, 0.7273], ["O", 0.7922, 0.4868, 0.7943], ["Al", 0.9759, 0.0256, 0.8737], ["O", 0.7522, 0.7749, 0.7526], ["Al", 0.7591, 0.9066, 0.7769], ["O", 0.0073, 0.6966, 0.9082], ["O", 0.8598, 0.3415, 0.6932], ["Al", 0.0777, 0.6456, 0.8787], ["N", 0.4563, 0.6957, 0.8601], ["Al", 0.2159, 0.6827, 0.6706], ["O", 0.6525, 0.5789, 0.8586], ["O", 0.5131, 0.7821, 0.7294], ["O", 0.5108, 0.5674, 0.9155], ["Al", 0.3196, 0.995, 0.6693], ["O", 0.3471, 0.6618, 0.9629], ["O", 0.2004, 0.843, 0.643], ["Al", 0.7811, 0.6319, 0.7697], ["Al", 0.0086, 0.1564, 0.9454], ["Al", 0.9918, 0.9317, 0.704], ["N", 0.3596, 0.5849, 0.7995], ["Al", 0.9432, 0.2061, 0.7793], ["O", 0.6688, 0.336, 0.6421], ["Al", 0.5088, 0.3313, 0.6666], ["O", 0.658, 0.3441, 0.9641], ["O", 0.9299, 0.7587, 0.7928], ["N", 0.0979, 0.6095, 0.8039], ["O", 0.9497, 0.0317, 0.783], ["O", 0.835, 0.1437, 0.9631], ["Al", 0.2669, 0.4075, 0.8199], ["Al", 0.4995, 0.6849, 0.9436], ["Al", 0.8339, 0.675, 0.8794], ["O", 0.1567, 0.314, 0.6413], ["O", 0.5333, 0.825, 0.914], ["Al", 0.2718, 0.1205, 0.822], ["O", 0.0447, 0.8724, 0.7369], ["Ta", 0.6589, 0.9888, 0.6589], ["O", 0.2355, 0.031, 0.9071], ["O", 0.4692, 0.1624, 0.6885], ["O", 0.5276, 0.4931, 0.6423], ["Ta", 0.4806, 0.5421, 0.8738], ["O", 0.2342, 0.56, 0.6932], ["N", 0.5642, 0.9585, 0.8414], ["O", 0.3373, 0.2994, 0.8047], ["O", 0.3836, 0.1034, 0.8472], ["O", 0.9761, 0.3784, 0.7595], ["N", 0.6526, 0.8514, 0.9618], ["O", 0.5047, 0.0225, 0.9636], ["O", 0.6919, 0.0393, 0.6975], ["Ta", 0.913, 0.2688, 0.8846], ["O", 0.746, 0.5363, 0.9073], ["Ta", 0.3918, 0.1066, 0.9308], ["O", 0.8778, 0.5779, 0.7431], ["Al", 0.2419, 0.9835, 0.8693], ["O", 0.4893, 0.2973, 0.9176], ["O", 0.8075, 0.8035, 0.6949], ["Al", 0.6506, 0.7509, 0.7197], ["O", 0.493, 0.0257, 0.9085], ["O", 0.7841, 0.2748, 0.8583], ["O", 0.1533, 0.8269, 0.9632], ["O", 0.008, 0.1554, 0.9053], ["O", 0.8237, 0.6462, 0.9624], ["Al", 0.6773, 0.6585, 0.6654], ["Al", 0.7385, 0.1236, 0.8358], ["O", 0.8952, 0.1203, 0.8546], ["Ta", 0.6288, 0.4717, 0.9386], ["O", 0.3212, 0.6736, 0.6413], ["Al", 0.7951, 0.198, 0.7191], ["O", 0.0273, 0.6521, 0.6907], ["O", 0.2098, 0.0146, 0.7915], ["O", 0.3929, 0.2306, 0.744], ["O", 0.5927, 0.5096, 0.7642], ["O", 0.3078, 0.3936, 0.8567], ["O", 0.8654, 0.8491, 0.8832], ["O", 0.4588, 0.9983, 0.7444], ["N", 0.2534, 0.8109, 0.871], ["O", 0.5006, 0.002, 0.6411], ["Al", 0.0027, 0.6771, 0.946], ["O", 0.1452, 0.3109, 0.9628], ["Ta", 0.4514, 0.8685, 0.8761], ["Ta", 0.1555, 0.175, 0.6689], ["O", 0.1226, 0.0402, 0.8521], ["O", 0.0216, 0.0253, 0.6409], ["O", 0.2026, 0.6993, 0.745]]}, "definitions": "The barrier for holes is the channel's valence edge less the insulator's, and that for electrons is the insulator's conduction edge less the channel's. By our own rule, the glass's valence edge passes over one filled level for every 20 anions, which in oxides usually puts it 0.2 to 0.7 eV under the highest, and with nitrogen can put it further. Its conduction edge passes over up to as many empty levels that are spread over fewer than ten atoms.", "run_times": ["r²SCAN and HSE06 on the channel's crystal (8 atoms): 8 s on 16 vCPUs (Intel Xeon).", "melt, quench and vibrations of the glass with PET-MAD, 6 runs (117 atoms): 2,170 to 2,951 s each on 4 vCPUs (AMD EPYC).", "r²SCAN relaxation of the glass in the DFT code, 6 runs (117 atoms): 241 to 539 s each on 16 vCPUs (AMD EPYC, Intel Xeon).", "levels of the glass in the DFT code, once with HSE06 and twice with dielectric-dependent PBE0, 6 runs (117 atoms): 189 to 455 s each on 16 vCPUs (AMD EPYC).", "melt and quench of the insulator on the channel with PET-MAD, 10 runs (288 atoms): 1,236 to 1,869 s each on 16 vCPUs (AMD EPYC).", "r²SCAN relaxation of the stack in the DFT code, 10 runs (384 atoms): 249 to 500 s each on 16 vCPUs (AMD EPYC, Intel Xeon)."]}